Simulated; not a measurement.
{"formula": "YAcUO6", "space_group": "P-31c", "property": "band gap", "method": {"name": "HSE06, without phonons or spin–orbit coupling, but for the values that name the coupling", "program": "dft", "known_error": "In our three tests on gaps that end in an empty f level, HSE06 without spin–orbit coupling lay 0 to 1.1 eV above the measured optical gap."}, "notes": ["The change that spin–orbit coupling makes to the gap is from HSE06 made self-consistent with it."], "values": {"band_gap_eV": 4.02, "gap_type": "indirect, but nearly direct", "valence_top_at": "Γ", "conduction_bottom_at": "M", "least_direct_gap_eV": 4.04, "least_direct_gap_at": "Γ", "band_gap_with_spin_orbit_eV": 3.78, "gap_type_with_spin_orbit": "direct, or nearly so", "least_direct_gap_with_spin_orbit_eV": 3.78}, "structure": {"cell": {"a": 5.845, "c": 10.191}, "sites": [["Y", "2c", "1/3", "2/3", 0.25], ["Ac", "2b", 0, 0, 0], ["U", "2d", "2/3", "1/3", 0.25], ["O", "12i", 0.0221, 0.3725, 0.6416]], "relaxed_in": "r²SCAN", "starting_structure": "a calculated one from the Alexandria database"}, "ground_state": {"method": "r²SCAN", "program": "dft", "energy_above_hull_meV_per_atom": 61, "band_gap_eV": 2.44, "band_gap_with_spin_orbit_eV": 2.19, "magnetic_order": "none"}, "run_times": {"this_property": ["HSE06 single point with band energies (18 atoms, 48 k-points, bands at 5 k-points): 4.0 min on 32 vCPUs (Intel Xeon).", "HSE06 single point with band energies (18 atoms, 18 k-points, bands at 1 k-point): 54 s on 16 vCPUs (Intel Xeon).", "HSE06+SOC single point with band energies (18 atoms, 18 k-points, bands at 1 k-point): 6.5 min on 32 vCPUs (Intel Xeon).", "Together these used 5.8 vCPU-hours."]}}